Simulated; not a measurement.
{"formula": "GaN", "space_group": "P6_3mc", "property": "Seebeck coefficient against doping and temperature", "of": {"carriers": "electrons"}, "method": {"name": "Boltzmann equation at a constant relaxation time, on r²SCAN's bands with spin–orbit coupling", "program": "The DFT code and BoltzTraP2 26.3.1", "known_error": "In our only tests with gaps over 1 eV in r²SCAN, on three oxides and TiCoSb, whose gaps reach 2.2 eV, it fell short of all 14 measured coefficients, typically by a third."}, "notes": ["BoltzTraP2 interpolated the bands from 124 k-points that symmetry leaves distinct, and misses further points near the edges by about 1 meV.", "Each mass is that of one parabolic band with as many electrons and the same conductivity or Seebeck coefficient.", "The values without an axis are for grains of all orientations side by side.", "While one sign of carrier conducts, the coefficient depends on how the relaxation time changes with energy, and not on its length. The second set of values has scattering in proportion to the density of states, which in doped crystals missed measurements by more, nearly always falling short, and sometimes had the wrong sign.", "The highest power factor is sought among the dopings of 10¹⁷ to 10²¹ per cm³ that give the coefficient the carriers' own sign, and leave the Fermi level within 0.5 eV of the gap.", "Doping only moves the Fermi level in the static crystal's bands, which is crude at 10²¹ per cm³. Phonon drag and polarons are left out, and whether the crystal can be so doped or so heated isn't calculated.", "The remaining notes are on the crystal's structure and ground state.", "The gap in r²SCAN is typically 20 to 30% too narrow, by our tests."], "caution": "Some of these results are doubtful; see the notes after them.", "values": {"net_doping_per_cm3": [1e+18, 1e+19, 1e+20, 1e+21], "seebeck_coefficient_microvolt_per_K": {"300 K": [-280, -111, -29, null], "600 K": [-370, -184, -58, null], "900 K": [-425, -234, -85, null]}, "seebeck_coefficient_with_scattering_by_density_of_states_microvolt_per_K": {"300 K": [-230, -75, -12, null], "600 K": [-317, -136, -26, null], "900 K": [-369, -180, -43, null]}, "seebeck_coefficient_by_axis_microvolt_per_K": {"a": {"300 K": [-280, -111, -29, null], "600 K": [-370, -184, -58, null], "900 K": [-425, -233, -85, null]}, "c": {"300 K": [-279, -111, -29, null], "600 K": [-370, -184, -58, null], "900 K": [-425, -234, -85, null]}}, "conductivity_over_relaxation_time_1e18_per_ohm_m_s": {"300 K": [0.15, 1.4, 11, null], "600 K": [0.14, 1.3, 11, null], "900 K": [0.13, 1.3, 11, null]}, "conductivity_over_relaxation_time_by_axis_1e18_per_ohm_m_s": {"a": {"300 K": [0.14, 1.3, 11, null], "600 K": [0.13, 1.3, 11, null], "900 K": [0.13, 1.2, 11, null]}, "c": {"300 K": [0.16, 1.5, 12, null], "600 K": [0.15, 1.4, 12, null], "900 K": [0.14, 1.4, 12, null]}}, "fermi_level_above_the_conduction_band_bottom_eV": {"300 K": [-0.01, 0.08, 0.36, null], "600 K": [-0.09, 0.05, 0.36, null], "900 K": [-0.19, 0.01, 0.34, null]}, "conductivity_mass_in_electron_masses": {"300 K": [0.19, 0.2, 0.25, null], "600 K": [0.2, 0.21, 0.25, null], "900 K": [0.22, 0.22, 0.26, null]}, "seebeck_mass_in_electron_masses": {"300 K": [0.19, 0.19, 0.21, null], "600 K": [0.19, 0.19, 0.21, null], "900 K": [0.2, 0.2, 0.21, null]}, "highest_power_factor_over_relaxation_time_1e10_W_per_m_K2_s": {"300 K": 1.7, "600 K": 4.8, "900 K": 8.6}, "doping_at_that_power_factor_per_cm3": {"300 K": 7e+18, "600 K": 2e+19, "900 K": 4e+19}, "seebeck_coefficient_at_that_power_factor_microvolt_per_K": {"300 K": -130, "600 K": -136, "900 K": -134}, "gap_of_these_bands_eV": 2.35}, "structure": {"cell": {"a": 3.183, "c": 5.183}, "sites": [["Ga", "2b", "1/3", "2/3", 0], ["N", "2b", "1/3", "2/3", 0.3769]], "relaxed_in": "r²SCAN", "starting_structure": "a calculated one from the Materials Project"}, "ground_state": {"method": "r²SCAN", "program": "dft", "energy_above_hull_meV_per_atom": 0, "magnetic_order": "none"}, "notes_on_the_results": {"notes": ["The bands have a gap of 2.35 eV, against a gap of 2.35 eV without spin–orbit coupling.", "Within 0.3 eV of their bottom, the conduction bands have minima at Γ (one valley).", "A null Seebeck coefficient at one doping is where the Fermi level would lie over 0.5 eV beyond the gap, which wasn't calculated."]}, "run_times": {"this_property": ["r²SCAN+SOC single point with band energies, 4 runs (4 atoms, 245 k-points): from 8 s (bands at 9 k-points) to 16 s (bands at 50 k-points) on 4 vCPUs, summing to 47 s.", "BoltzTraP2, band interpolation and Boltzmann transport (4 atoms, 12 bands, 124 irreducible k-points): 45 s on 4 vCPUs (AMD EPYC).", "BoltzTraP2, band interpolation and search for valleys (4 atoms, 12 bands, 124 irreducible k-points): 37 s on 4 vCPUs (AMD EPYC).", "Together these used 8.6 vCPU-minutes."]}}